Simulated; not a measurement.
{"formula": "CdSe", "space_group": "F-43m", "property": "quasiparticle band gap", "method": {"name": "G₀W₀ from r²SCAN, without phonons or spin–orbit coupling, but for the values that name the coupling", "program": "dft", "known_error": "In our tests on 44 semiconductors without heavy atoms, none an oxide, G₀W₀ from r²SCAN missed the measured band gap by 0.15 eV on average, and was more often too wide."}, "notes": ["For the gap with spin–orbit coupling, each band edge is moved as the coupling moves it in r²SCAN.", "The DFT code gives the quasiparticle levels, and our own scripts extrapolate them in plane waves and k-points and interpolate them onto a denser mesh of k-points."], "values": {"band_gap_eV": 1.73, "gap_type": "direct", "valence_top_at": "Γ", "conduction_bottom_at": "Γ", "least_direct_gap_eV": 1.73, "numerical_error_eV": 0.07, "quasiparticle_weight_at_valence_top": 0.77, "quasiparticle_weight_at_conduction_bottom": 0.8, "gap_between_the_same_states_in_r²SCAN_eV": 1.07, "gap_between_the_same_states_with_bare_exchange_eV": 6.6, "band_gap_with_spin_orbit_eV": 1.62, "least_direct_gap_with_spin_orbit_eV": 1.62}, "measured": ["The measured band gap is 1.75 eV, at 10 K, on a film, taken here to be of the form with space group F-43m (Samarth et al., Applied Physics Letters, 1989).", "A measured gap includes the effects of vibrations and of spin–orbit coupling, which usually narrow it, and an optical one is lower again by the exciton's binding. Where the gap is indirect, a value that isn't said to be direct or indirect may be the lowest direct gap.", "Measured: band gap 1.7 eV (zincblende, 300 K).", "Measured: band gap 1.7 eV (sphalerite, 300 K, direct).", "Measured: band gap 1.67 eV (zincblende)."], "structure": {"cell": {"a": 6.102}, "sites": [["Cd", "4a", 0, 0, 0], ["Se", "4c", 0.25, 0.25, 0.25]], "relaxed_in": "r²SCAN+rVV10", "starting_structure": "a calculated one from the Materials Project"}, "ground_state": {"method": "r²SCAN+rVV10", "program": "dft", "energy_above_hull_meV_per_atom": 0, "band_gap_eV": 1.02, "magnetic_order": "none"}, "notes_on_the_results": {"notes": ["G₀W₀ starts from r²SCAN without rVV10, whose gap on this structure is 1.07 eV.", "On 343 k-points, with the screening and the empty bands cut off at 100 eV, G₀W₀'s gap is an unconverged 1.56 eV. Extrapolating the mesh, from 125 and 343 points, changes that by +0.05 eV. Extrapolating the basis, by runs with harder PAW files and cutoffs of up to 600 eV on a coarser mesh, changes it by +0.12 eV. The numerical error is about ±0.07 eV, mostly from the basis."]}, "run_times": {"this_property": ["G₀W₀@r²SCAN quasiparticle energies with their ground state, 6 runs (2 atoms): from 3 s (2×2×2 k-mesh, 147 bands, 100 eV screening cutoff) to 2.9 min (7×7×7 k-mesh, 147 bands, 100 eV screening cutoff) on 4 vCPUs (AMD EPYC), summing to 7.5 min.", "r²SCAN+rVV10 single point with band energies, 2 runs (2 atoms, 6×6×6 k-mesh): 3 s (bands at 1 k-point) and 5 s (bands at 28 k-points) on 4 vCPUs (Intel Xeon).", "r²SCAN single point, 2 runs (2 atoms): 1 s (6×6×6 k-mesh) and 3 s (9×9×9 k-mesh) on 4 vCPUs.", "r²SCAN single point with band energies, 3 runs (2 atoms, 6×6×6 k-mesh): from 2 s (bands at 2 k-points) to 3 s (bands at 45 k-points) on 4 vCPUs, summing to 7 s.", "r²SCAN+SOC single point with band energies (2 atoms, 6×6×6 k-mesh, with a search for the band edges): 9 s on 4 vCPUs (AMD EPYC).", "Together these used 32 vCPU-minutes."]}}